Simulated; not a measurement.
{"formula": "Ag2PdBr5", "space_group": "Cmcm", "property": "relaxed structure and formation energy", "method": {"name": "r²SCAN+rVV10", "program": "dft"}, "notes": ["The hull is built from a list of measured and predicted phases of these elements, in the same method. Most of those were relaxed by a learned potential and then loosely by DFT, which in a few left the potential's cell as it was.", "In our tests the cohesive energies of 22 transition metals missed by 0.4 eV per atom on average, and a compound carries its elements' errors in proportion.", "The states at the Fermi level are averaged over about 0.1 eV.", "A label such as Br1 counts that element's sites, in the structure's order.", "The formation energy is relative to fcc Ag, fcc Pd (ferromagnetic in r²SCAN+rVV10, unlike the real metal; the moments lower that metal by about 10 meV per Pd atom) and solid Br₂.", "Our list of phases has no other structure of this formula, so none was compared."], "caution": "Some of these results are doubtful; see the notes after them.", "values": {"formation_energy_eV_per_atom": -0.367, "energy_above_hull_meV_per_atom": 30, "cohesive_energy_eV_per_atom": 2.64, "band_gap_eV": 0.0, "states_at_fermi_level_per_eV_per_atom": 0.24, "unenhanced_sommerfeld_coefficient_mJ_per_K2_per_mol_of_atoms": 0.56, "density_g_per_cm3": 5.51, "volume_Å3_per_atom": 27.19, "magnetic_order": "none", "dimensions_of_bonding": 3, "is_polar": false, "nearest_neighbours_Å": {"Pd–Br": 2.45, "Ag–Br": 2.71}, "neighbours": {"Ag": "6 Br at 2.71 to 3.12 Å", "Pd": "6 Br (2 at 2.45, 2 at 2.50 and 2 at 2.75 Å) [PdBr₆ octahedron, uneven bonds, angles 86 to 94°]", "Br1": "2 Pd at 2.75 Å and 2 Ag at 2.76 Å", "Br2": "1 Pd at 2.45 Å and 2 Ag at 2.71 and 2.92 Å", "Br3": "1 Pd at 2.50 Å and 3 Ag (2 at 2.79 and 1 at 3.12 Å)"}, "shortest_distances_of_other_pairs_Å": {"Ag–Ag": 3.88, "Ag–Pd": 3.91}, "lowest_mixture_of_other_formulas": [{"formula": "Ag5Br6", "space_group": "C2/m", "share_of_atoms": 0.458, "formation_energy_eV_per_atom": -0.418, "structure_is_from": "Alexandria"}, {"formula": "Pd3Br8", "space_group": "P4_32_12", "share_of_atoms": 0.458, "formation_energy_eV_per_atom": -0.371, "structure_is_by_analogy": true}, {"formula": "AgBr", "space_group": "Fm-3m", "share_of_atoms": 0.083, "formation_energy_eV_per_atom": -0.436, "structure_is_from": "the Materials Project"}], "energy_above_that_mixture_meV_per_atom": 30}, "structure": {"cell": {"a": 5.503, "b": 12.535, "c": 12.614}, "sites": [["Ag", "8f", 0, 0.1665, 0.07], ["Pd", "4c", 0, 0.7951, 0.25], ["Br", "4c", 0, 0.2922, 0.25], ["Br", "8f", 0, 0.0618, 0.6175], ["Br", "8f", 0, 0.3417, 0.6052]], "relaxed_in": "r²SCAN+rVV10", "before_relaxation": {"source": "a calculated one from the Alexandria database", "space_group": "Cmcm", "cell": {"a": 5.484, "b": 13.529, "c": 12.887}, "sites": [["Ag", "8f", 0, 0.1376, 0.0857], ["Pd", "4c", 0, 0.7953, 0.25], ["Br", "4c", 0, 0.2807, 0.25], ["Br", "8f", 0, 0.0712, 0.6148], ["Br", "8f", 0, 0.3337, 0.6095]]}}, "notes_on_the_results": {"notes": ["DFT reaches this structure both by itself and after a learned potential has taken the relaxation's first steps. No distortion of lower symmetry was looked for, except any that an order of spins or orbitals brings, so the crystal may be unstable against one.", "The crystal's relaxation moved far from the starting structure.", "Through its 6 Br, Ag shares edges with 3 Ag and 3 Pd, and corners with 3 Ag (Ag–Br–Ag 110 to 161°) and 1 Pd. Through its 6 Br, Pd shares edges with 6 Ag, and corners with 2 Ag and 2 Pd (Pd–Br–Pd 179°).", "No lower state came from starting with parallel or opposed spins.", "Its electrons could fill whole bands, but these overlap the next by at least 1.39 eV.", "In our runs, under 1% of the halogen-rich crystals that began from a measured structure were metals without moments. So the real crystal may distort, split its valences or take moments, and have a gap, though HSE06 seldom opened one in such a metal's own structure."], "on_the_method": {"known_error": "On compounds with a large volume per atom in our tests, it missed measured formation enthalpies by 0.06 eV per atom and volumes by 1.7% on average. Its competing phases and elements may have used any of our builds. Put on one zero, their energies agreed within 0.13 meV per atom in nine of ten, but about one magnetic run in fifty ended in another state."}}, "run_times": {"relaxation_and_ground_state": ["The learned potential PET-MAD, first guess at the structure, which DFT may not use (16 atoms): 16 s on 4 vCPUs (AMD EPYC).", "r²SCAN+rVV10 single point, 3 runs (16 atoms): from 23 s (48 k-points, light settings) to 34 s (24 k-points, spin-polarised) on 4 vCPUs (Intel Xeon), summing to 90 s.", "r²SCAN+rVV10 single point, 16 runs: from 9 s (16 atoms, 48 k-points, spin-polarised, light settings) to 66 s (32 atoms, 54 k-points, spin-polarised, light settings) on 16 vCPUs, summing to 6.8 min.", "r²SCAN+rVV10 relaxation, 4 runs (16 atoms): from 18 s (48 k-points, 5 steps) to 66 s (192 k-points, 7 steps) on 16 vCPUs (Intel Xeon), summing to 2.8 min.", "r²SCAN+rVV10 single point with band energies (16 atoms, 144 k-points, bands at 134 k-points): 48 s on 16 vCPUs (Intel Xeon).", "Together these used 2.9 vCPU-hours."]}}